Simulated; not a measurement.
{"formula": "Bi2P4O13", "space_group": "C2/c", "property": "point defect", "of": {"defect": "interstitial Bi"}, "method": {"name": "r²SCAN supercell at one k-point, searched from several starting structures in PBEsol, corrected for its size, and set against HSE06's band edges", "program": "VASP 6.6.1, with our DFT code for the band edges and the permittivity, and pydefect 0.10.1 for the correction"}, "notes": ["Charges from +3 to −3 were calculated, in a supercell of 114 atoms whose images lie 12.0 Å apart. There, at one mean-value k-point, away from Γ, VASP relaxed 23 defect structures with PBEsol, and then, with r²SCAN, the best at each charge that the defect held. A relaxation stops, often at its first step in the second functional, once it is predicted to gain under 4 meV more in the first or 8 meV in the second, and that gain is counted. One that runs out of steps may have up to 50 meV left. The size correction (after Kumagai and Oba) uses a static permittivity of 10.0 to 17.5 by axis.", "The band edges are HSE06's, by our DFT code, 6.3 eV apart. Aligned by the mean electrostatic potential, HSE06's valence-band top lies 0.78 eV below r²SCAN's, and its conduction-band bottom 0.23 eV above r²SCAN's, whose gap is 5.32 eV with the supercell's settings. These values leave out spin–orbit coupling, which narrows the ground state's gap by 1.00 eV. Unless it is said below, a deep level stays put while those edges move, so its depth changes by that edge's shift.", "Each charge's spin was chosen at a k-point that splits degenerate levels, and in PBEsol unless another came close there, so a higher one may be the true one. Only its likeliest places were calculated, so a lower one may have been missed. Only the nearest neighbours are listed, so longer bonds may be left out.", "The remaining notes are on the crystal's structure and ground state.", "With spin–orbit coupling a gap in r²SCAN is usually too narrow, so it needn't be nearer the real one than the gap without."], "caution": "Some of these results are doubtful; see the notes after them.", "values": {"stable_charges": null, "transition_levels": null, "formation_energy_with_fermi_level_at_valence_band_top_eV": null, "formation_energy_with_fermi_level_in_mid_gap_eV": null}, "structure": {"cell": {"a": 12.035, "b": 6.906, "c": 13.291, "beta": 106.4}, "sites": [["Bi", "8f", 0.1963, -0.0003, 0.0597], ["P", "8f", 0.0105, 0.3569, 0.3632], ["P", "8f", 0.2303, 0.4942, 0.1592], ["O", "4e", 0, 0.267, 0.25], ["O", "8f", 0.0018, 0.1941, 0.4343], ["O", "8f", 0.0966, 0.4994, 0.1569], ["O", "8f", 0.112, 0.4926, 0.3935], ["O", "8f", 0.1999, 0.0061, 0.7272], ["O", "8f", 0.2476, 0.1802, 0.9025], ["O", "8f", 0.249, 0.3276, 0.5988]], "relaxed_in": "r²SCAN", "starting_structure": "a measured one from the Crystallography Open Database"}, "ground_state": {"method": "r²SCAN", "program": "our DFT code", "energy_above_hull_meV_per_atom": 0, "magnetic_order": "none"}, "notes_on_the_results": {"notes": ["The defect's levels aren't settled, since at a charge of +3 and +1 a run didn't finish or didn't settle.", "The study goes on without counting those runs of the defect, so none of the numbers below is settled. As the Fermi level rises through the gap, the defect's charge goes from +3 to +2, then +1, then 0, then −1, then −2, then −3. (+3/+2) lies 2.58 eV above the valence-band top and 3.75 eV below the conduction-band bottom. (+2/+1) lies 3.53 eV above the valence-band top and 2.80 eV below the conduction-band bottom. (+1/0) lies 4.00 eV above the valence-band top and 2.33 eV below the conduction-band bottom. (0/−1) lies 4.50 eV above the valence-band top and 1.83 eV below the conduction-band bottom. (−1/−2) lies 5.07 eV above the valence-band top and 1.27 eV below the conduction-band bottom. (−2/−3) lies 5.67 eV above the valence-band top and 0.67 eV below the conduction-band bottom.", "At a charge of +3, it has 5 O at 2.30 to 2.56 Å, and 3 O atoms have moved 0.6 to 0.8 Å off their sites. At a charge of +2, with one unpaired electron and 84% of the atoms' spin on one Bi, it has 5 O at 2.49 to 2.74 Å. At a charge of +1, it has 6 O at 2.49 to 2.98 Å. At a charge of 0, with one unpaired electron and 77% of the atoms' spin on one Bi, it has 4 O at 2.52 to 3.03 Å. At a charge of −1, it has 5 O at 2.55 to 3.06 Å and 1 Bi at 3.00 Å.", "Formation energy, not settled: 1.75 eV with the Fermi level in mid-gap (−7.16 eV at the valence-band top and −0.81 eV at the conduction-band bottom), under the conditions of growth that favour the defect most, with a chemical potential, counted from the element at 0 K, of 0.00 eV for Bi, in equilibrium with elemental Bi. Under the conditions that favour it least, it costs 3.41 eV more. Where the energy is below zero, the defect would form until it had moved the Fermi level.", "At a charge of +1 the defect can capture a hole from the valence-band top, which frees 3.53 eV. Its luminescence isn't settled, since its levels aren't, so these numbers are only for information. The atoms then move, by 4.9 amu^½ Å in mass-weighted distance, and give 1.06 eV to phonons, so the emission peaks at 2.47 eV. Of that relaxation, 0.44 eV is the correction for the cell's size, mostly for the ions' polarisation beyond it. The motion and its forces are only those within the cell. By the forces that set off that motion, the phonons' mean energy is 54 meV, and so the Huang–Rhys factor is 20. That makes the band 0.57 eV wide at half its height in the cold, and 0.64 eV at 300 K. The two states' parabolas cross 1.4 eV up, which is the classical barrier to capture without light. Any error in HSE06's gap passes into these energies.", "At a charge of +3 and +1 at least one starting structure didn't settle, or rearranged the whole cell, and is left out. The search stops at a charge of +3, though the defect has more electrons to lose. So a level may be missing, and the formation energy too high where the Fermi level is low.", "The remaining notes are on the crystal's structure and ground state.", "Without spin–orbit coupling, a wide gap in r²SCAN of an oxide of Bi is typically within about 10% of the measured edge of absorption."], "on_the_method": {"known_error": "This sort of defect wasn't checked systematically, but donors' levels deeper than 0.1 eV were 0.4 eV from measured ones on average, and anion vacancies' 0.6 eV; formation energies were 0.5 eV off for Schottky and Frenkel pairs, nearly all in halides, and a like calculation of neutral oxygen vacancies was 0.8 eV off."}}, "run_times": {"this_property": ["Our DFT code, r²SCAN single point (38 atoms, 24 k-points): 23 s on 4 vCPUs (AMD EPYC).", "Our DFT code, r²SCAN single point (38 atoms, 72 k-points): 15 s on 16 vCPUs (AMD EPYC).", "Our DFT code, HSE06 single point with band energies (38 atoms, 15 k-points, bands at 5 k-points): 4.8 min on 16 vCPUs (AMD EPYC).", "Our DFT code, r²SCAN single point with band energies (38 atoms, 50 k-points, bands at 4 k-points): 34 s on 4 vCPUs (Intel Xeon 6975P-C).", "Our DFT code, r²SCAN DFPT Γ-point phonons, permittivity and Born charges with their ground state (38 atoms, 24 k-points, further k-points of its own for the field's response): 2.4 min on 16 vCPUs (AMD EPYC).", "pydefect, finite-size charge corrections, 28 runs: 2 to 3 s each on 4 vCPUs, summing to 66 s.", "Its runs, timed or not, include those on the perfect crystal, and any on an element, but not those behind its hull of competing phases."]}}